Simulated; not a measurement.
{"material": "amorphous SiO₂/largely crystalline HfO₂ with an oxide layer of 50% Ag and 50% Mg", "family": "dipole layers between amorphous silica and largely crystalline hafnia", "design": {"dopant": "Mg", "codopant": "Ag", "share": 50}, "added_cations_1e14_per_cm2": {"Ag": 3.63, "Mg": 3.63}, "method": "Learned potentials made this structure. NEP89 quenched the two films, and PET-MAD relaxed them, and then, with every mass set to 25 u, melted the middle of the stack at 5000 K, held it at 3200 K for 4.5 ps, cooled it to 1400 K in 9 ps and then to 100 K, and relaxed it. r²SCAN at 500 eV (PAW, Γ point, dipole correction) then relaxed it for up to 12 steps, towards 0.12 eV/Å. Atoms tagged 0 stayed where the potentials put them, and those tagged 2 moved as one body. The undoped stacks' and crystalline oxides' values were calculated beforehand in the DFT code, with the same PAW files. A threshold shift is the vacuum step of a blank, which is the same stack with a layer of HfO₂, less this stack's.", "check_against_measurements": "This method missed its check: for six elements, differences between mean shifts were 0.32 V off, where 0.25 was allowed and predicting no change gives 0.44. That supports a large change's direction, and not its size. The other quantities are unchecked. No measured shift was compared for Ag.", "limits": "There is no silicon channel, gate metal or fixed charge, and the layer was put at the interface by hand. The potentials have no explicit long-range electrostatics. PET-MAD's energies favour large dipoles more than r²SCAN's do, so it probably exaggerates differences between layers. The slab's free faces can set its gap. The melt's height is fixed by an assumed volume for each oxide, which the added thickness mostly repeats.", "note": "This is one small glass. Its step scatters from glass to glass by 0.6 to 1.2 V, depending on the layer, so only the mean of many is a prediction. A state's shares are as the DFT code divides it among the atoms, and another division would give other shares.", "zero_of_the_shifts": "The blank only adds HfO₂ to HfO₂, which should shift nothing, yet its vacuum step lies 0.26 ± 0.05 V from that of the stack with no layer, for an unknown cause. So the zero of these shifts is unsure by about that much, and those from the blank were mostly more negative than the measured ones.", "threshold_shift_of_all_cells_V": {"mean": -0.776, "standard_error": 0.081, "cells": 123, "mean_from_the_stack_with_no_layer": -0.506}, "r2SCAN": {"vacuum_step_hafnia_less_silica_eV": -1.737, "slab_gap_eV": 2.66, "highest_filled_state_shares": {"O": 0.43, "Si": 0.02, "Hf": 0.01, "Mg": 0.0, "Ag": 0.54}, "lowest_empty_state_shares": {"O": 0.5, "Si": 0.03, "Hf": 0.1, "Mg": 0.04, "Ag": 0.33}, "threshold_shift_V": -0.117, "largest_force_left_eV_per_angstrom": 0.265, "dopants": {"Ag": {"effective_coordination_number": 3.9, "oxygen_bond_angstrom": 2.397, "share_of_its_oxygens_on_Si": 0.56, "share_of_its_oxygens_on_Hf": 0.5}, "Mg": {"effective_coordination_number": 3.48, "oxygen_bond_angstrom": 1.978, "share_of_its_oxygens_on_Si": 0.45, "share_of_its_oxygens_on_Hf": 0.55}}, "Si_O_Si_bridges": 43, "oxygens_on_one_Si": 10, "O_O_bonds": 0}, "structure_from_the_learned_potentials": {"cell_angstrom": [10.5, 10.5, 28.0], "elements": "O O O O O O O O O O Si O O Si O Si O Si Si Si O O Si O Si Si O O O O O O O O O Si Si Si Si O O O O Si Si Si Si O O O O O O Si O Si Si Si O Si Si O O O Si O O O O O O O Hf O O Hf O O O Hf Hf O Hf O Hf Hf Hf Hf O Hf O O Hf O O O Hf Hf Hf O O O O O O O O O O O O Hf Hf O Hf Hf O O O Hf O O Hf O O O O O Hf O O O O O O Hf O O Hf O O O O Hf Mg O O Ag Ag Mg O O O O Mg Mg Ag Ag", "tags": "00000010100110011001011100111000000101111111001101010010101110101011111111121122221111221121212211222221111222121122121111112121212212212211222211111111111111", "positions_angstrom": [[5.554, 1.892, 6.257], [6.562, 4.452, 5.749], [10.26, 9.547, 7.695], [0.335, 1.472, 8.813], [4.855, 10.169, 7.622], [3.696, 0.195, 5.281], [10.37, 3.661, 11.259], [0.95, 10.071, 5.368], [10.268, 8.308, 12.496], [6.982, 8.707, 7.723], [5.445, 3.518, 6.551], [3.088, 7.521, 12.992], [5.11, 1.197, 10.991], [2.313, 3.588, 6.185], [0.058, 5.784, 7.96], [3.462, 7.438, 9.626], [2.047, 4.827, 12.106], [0.138, 5.9, 6.346], [1.889, 1.726, 8.417], [3.281, 8.894, 12.227], [4.656, 7.613, 8.527], [2.011, 7.236, 8.924], [1.503, 8.279, 17.815], [8.173, 3.764, 9.444], [2.177, 0.62, 5.741], [10.296, 10.442, 9.023], [8.229, 4.612, 11.932], [1.967, 9.826, 12.461], [8.194, 2.09, 11.43], [8.821, 9.131, 5.664], [3.919, 3.954, 6.093], [5.776, 3.847, 8.141], [0.394, 7.495, 5.996], [2.238, 0.575, 7.349], [6.264, 9.827, 5.481], [5.72, 10.257, 11.337], [7.304, 8.705, 6.109], [3.678, 2.012, 11.059], [0.979, 6.014, 9.254], [10.274, 5.525, 13.342], [8.808, 0.137, 9.714], [6.435, 5.48, 10.324], [3.372, 8.712, 10.605], [2.998, 4.777, 10.753], [7.601, 5.665, 6.191], [6.919, 4.729, 8.945], [8.549, 0.534, 11.267], [4.817, 9.557, 12.545], [7.612, 5.646, 7.814], [3.81, 6.163, 10.565], [9.173, 5.46, 5.745], [9.896, 0.329, 12.186], [2.057, 3.175, 7.732], [10.387, 9.056, 6.152], [0.6, 9.651, 10.207], [5.102, 0.3, 6.137], [6.817, 5.388, 11.956], [5.566, 8.991, 8.487], [1.938, 4.741, 9.542], [0.462, 9.558, 11.856], [8.785, 3.503, 10.92], [7.103, 7.134, 5.654], [5.888, 4.412, 12.889], [1.957, 2.213, 5.319], [0.415, 5.096, 11.915], [1.336, 4.87, 5.835], [5.867, 9.394, 9.996], [7.13, 6.756, 12.787], [4.038, 3.578, 10.723], [0.181, 6.175, 10.672], [2.782, 1.547, 9.757], [7.26, 10.246, 11.895], [2.966, 5.647, 18.535], [6.494, 7.179, 17.138], [4.614, 7.113, 18.927], [1.27, 7.354, 21.187], [9.956, 1.775, 17.021], [8.24, 4.553, 18.673], [8.27, 5.989, 22.662], [10.02, 4.689, 22.291], [4.772, 2.105, 21.19], [4.772, 5.986, 22.659], [8.238, 3.168, 17.102], [8.305, 1.837, 19.032], [1.295, 3.112, 17.111], [8.295, 8.225, 17.176], [6.518, 9.938, 22.289], [6.523, 4.693, 22.29], [8.27, 3.298, 15.041], [6.634, 0.568, 18.509], [6.518, 8.466, 20.897], [9.806, 6.966, 16.965], [1.269, 2.104, 21.191], [6.526, 9.715, 16.787], [1.269, 8.794, 22.712], [8.268, 0.736, 22.666], [4.833, 8.494, 17.358], [9.972, 0.55, 18.568], [10.018, 9.94, 22.29], [3.021, 3.215, 20.905], [10.02, 3.216, 20.903], [8.267, 8.795, 22.709], [4.773, 3.546, 22.716], [2.988, 4.358, 16.976], [1.209, 4.586, 18.748], [0.276, 9.338, 17.653], [4.755, 4.608, 18.725], [4.766, 0.736, 22.661], [10.02, 8.465, 20.9], [3.02, 8.467, 20.899], [3.046, 1.934, 12.496], [8.269, 7.354, 21.184], [4.761, 3.204, 17.085], [4.951, 9.941, 18.744], [4.769, 7.354, 21.185], [3.021, 4.689, 22.292], [1.302, 1.591, 18.974], [1.271, 5.985, 22.66], [10.04, 4.333, 16.842], [6.49, 5.697, 18.562], [1.214, 7.264, 19.088], [4.653, 8.705, 15.388], [9.94, 5.689, 18.489], [2.787, 9.308, 17.878], [8.271, 3.546, 22.716], [8.246, 7.092, 19.03], [10.017, 5.937, 20.704], [2.336, 7.076, 17.004], [8.27, 2.103, 21.191], [4.802, 1.922, 19.021], [1.269, 3.543, 22.719], [3.012, 0.688, 20.705], [6.492, 4.486, 16.842], [3.02, 5.938, 20.705], [10.016, 0.687, 20.706], [3.214, 0.671, 18.633], [4.77, 8.794, 22.713], [6.517, 0.688, 20.705], [6.368, 9.526, 14.72], [6.54, 1.949, 17.078], [1.267, 0.735, 22.664], [6.522, 5.938, 20.702], [6.523, 3.216, 20.902], [3.018, 9.941, 22.29], [2.932, 2.761, 14.188], [1.244, 3.148, 15.118], [3.053, 1.798, 17.018], [2.401, 7.248, 14.919], [9.018, 1.241, 14.229], [6.376, 2.85, 14.199], [8.079, 8.414, 15.039], [4.641, 3.114, 15.107], [6.631, 0.866, 14.343], [8.328, 9.825, 18.489], [10.079, 4.184, 14.791], [8.988, 7.274, 13.392], [6.636, 5.884, 14.972], [4.343, 5.838, 13.306]]}, "structure_after_r2SCAN": {"cell_angstrom": [10.5, 10.5, 28.0], "elements": "O O O O O O O O O O Si O O Si O Si O Si Si Si O O Si O Si Si O O O O O O O O O Si Si Si Si O O O O Si Si Si Si O O O O O O Si O Si Si Si O Si Si O O O Si O O O O O O O Hf O O Hf O O O Hf Hf O Hf O Hf Hf Hf Hf O Hf O O Hf O O O Hf Hf Hf O O O O O O O O O O O O Hf Hf O Hf Hf O O O Hf O O Hf O O O O O Hf O O O O O O Hf O O Hf O O O O Hf Mg O O Ag Ag Mg O O O O Mg Mg Ag Ag", "tags": "00000010100110011001011100111000000101111111001101010010101110101011111111121122221111221121212211222221111222121122121111112121212212212211222211111111111111", "positions_angstrom": [[5.554, 1.892, 6.257], [6.562, 4.452, 5.749], [10.26, 9.547, 7.695], [0.335, 1.472, 8.813], [4.855, 10.169, 7.622], [3.696, 0.195, 5.281], [10.238, 3.821, 11.321], [0.95, 10.071, 5.368], [10.339, 8.419, 12.616], [6.982, 8.707, 7.723], [5.445, 3.518, 6.551], [3.17, 7.603, 13.056], [5.111, 1.293, 10.928], [2.313, 3.588, 6.185], [0.058, 5.784, 7.96], [3.46, 7.463, 9.622], [1.941, 4.906, 12.128], [0.138, 5.9, 6.346], [1.889, 1.726, 8.417], [3.285, 8.916, 12.218], [4.656, 7.613, 8.527], [2.033, 7.261, 8.874], [0.908, 8.728, 17.284], [8.136, 3.776, 9.487], [2.177, 0.62, 5.741], [10.296, 10.442, 9.023], [7.985, 4.647, 11.977], [1.995, 9.893, 12.423], [8.189, 2.131, 11.476], [8.821, 9.131, 5.664], [3.919, 3.954, 6.093], [5.776, 3.847, 8.141], [0.394, 7.495, 5.996], [2.238, 0.575, 7.349], [6.264, 9.827, 5.481], [5.743, 10.364, 11.249], [7.304, 8.705, 6.109], [3.644, 2.047, 11.018], [0.989, 6.068, 9.222], [10.085, 5.798, 13.198], [8.804, 0.178, 9.706], [6.387, 5.594, 10.199], [3.371, 8.744, 10.591], [2.952, 4.84, 10.796], [7.601, 5.665, 6.191], [6.919, 4.729, 8.945], [8.572, 0.592, 11.256], [4.821, 9.659, 12.441], [7.612, 5.646, 7.814], [3.763, 6.211, 10.6], [9.173, 5.46, 5.745], [9.914, 0.391, 12.154], [2.057, 3.175, 7.732], [10.387, 9.056, 6.152], [0.582, 9.635, 10.206], [5.102, 0.3, 6.137], [6.633, 5.566, 11.834], [5.566, 8.991, 8.487], [1.89, 4.774, 9.58], [0.488, 9.651, 11.852], [8.667, 3.585, 10.995], [7.103, 7.134, 5.654], [5.538, 4.77, 12.677], [1.957, 2.213, 5.319], [0.327, 5.265, 11.864], [1.336, 4.87, 5.835], [5.89, 9.444, 9.968], [7.024, 6.986, 12.51], [3.957, 3.617, 10.711], [0.166, 6.318, 10.611], [2.787, 1.528, 9.732], [7.262, 10.312, 11.872], [2.363, 6.171, 18.05], [5.912, 7.649, 16.658], [4.027, 7.604, 18.48], [0.674, 7.858, 20.701], [9.296, 2.095, 16.504], [7.65, 5.042, 18.26], [7.673, 6.492, 22.177], [9.424, 5.192, 21.806], [4.176, 2.608, 20.704], [4.176, 6.489, 22.174], [7.631, 3.611, 16.726], [7.737, 2.313, 18.555], [0.751, 3.551, 16.695], [7.794, 8.712, 16.778], [5.922, 10.441, 21.803], [5.926, 5.196, 21.804], [7.679, 3.683, 14.713], [6.053, 1.008, 18.062], [5.922, 8.969, 20.412], [9.182, 7.307, 16.45], [0.673, 2.607, 20.706], [6.022, 10.139, 16.445], [0.672, 9.298, 22.226], [7.672, 1.239, 22.181], [4.247, 8.978, 16.9], [9.385, 0.976, 18.093], [9.422, 10.443, 21.804], [2.425, 3.718, 20.42], [9.424, 3.719, 20.418], [7.671, 9.298, 22.224], [4.177, 4.049, 22.231], [2.386, 4.814, 16.527], [0.651, 5.076, 18.324], [-0.415, 9.698, 17.112], [4.147, 5.117, 18.272], [4.17, 1.239, 22.176], [9.424, 8.968, 20.414], [2.424, 8.97, 20.414], [2.969, 1.944, 12.431], [7.673, 7.857, 20.699], [4.191, 3.681, 16.721], [4.329, 10.439, 18.276], [4.173, 7.857, 20.7], [2.425, 5.192, 21.806], [0.701, 2.083, 18.46], [0.674, 6.488, 22.175], [9.48, 4.675, 16.466], [5.903, 6.198, 18.097], [0.626, 7.738, 18.581], [4.049, 9.395, 15.018], [9.364, 6.118, 18.033], [2.112, 9.817, 17.446], [7.674, 4.05, 22.231], [7.674, 7.576, 18.563], [9.421, 6.44, 20.219], [1.818, 7.589, 16.478], [7.674, 2.606, 20.706], [4.194, 2.425, 18.563], [0.673, 4.046, 22.234], [2.416, 1.191, 20.22], [5.913, 4.912, 16.466], [2.424, 6.442, 20.22], [9.419, 1.19, 20.221], [2.624, 1.142, 18.155], [4.173, 9.297, 22.227], [5.921, 1.191, 20.22], [5.872, 9.975, 14.365], [5.925, 2.38, 16.639], [0.671, 1.238, 22.178], [5.925, 6.441, 20.216], [5.926, 3.72, 20.417], [2.422, 10.444, 21.804], [2.397, 2.951, 13.916], [0.659, 3.402, 14.727], [2.512, 2.244, 16.525], [1.214, 7.391, 14.297], [8.477, 1.33, 14.345], [5.875, 3.235, 13.869], [7.642, 8.928, 14.682], [4.084, 3.605, 14.721], [6.156, 1.289, 13.958], [7.758, 10.286, 18.147], [9.472, 4.393, 14.381], [8.669, 7.719, 13.256], [6.359, 6.335, 14.638], [3.723, 5.728, 13.928]]}, "run_times": ["melt and quench of 2 cells with the learned potential PET-MAD, 64 runs (158 atoms): 2,712 to 5,168 s each on 4 vCPUs (AMD EPYC, Intel Xeon).", "r²SCAN relaxation, 124 runs (158 atoms): 103 to 993 s each on 16 vCPUs (AMD EPYC, Intel Xeon).", "HSE06 single point, 3 runs (158 atoms): 887 to 1,082 s each on 16 vCPUs (Intel Xeon)."]}